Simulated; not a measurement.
{"formula": "AlSb", "space_group": "F-43m", "property": "orbital make-up of the electronic states", "method": {"name": "r²SCAN+rVV10, with Löwdin's projections of the states", "program": "our DFT code", "known_error": "In our tests on 61 crystals, our DFT code and VASP agreed within 0.05 eV on a centre and 1 point on a share nine times in ten, but another choice of orbitals often changes a share by 10 to 60% of itself, and typically moves a centre by 0.1 eV, or by 0.3 for an early metal's d and 0.7 for a metal's p."}, "notes": ["Our DFT code projects the states on free atoms' orbitals, made orthogonal by Löwdin's method, and our own script averages over energy, so counts and shares are approximate.", "A shell's centre is the mean energy of the middle 80% of its filled states, over all its element's atoms, and its marks are the means around their 10% and 90% points. Its count includes its share of the bonds, so a formally empty shell has one too.", "Energies are from the valence-band top, and states are counted down to −17 eV. A shell may have gaps between its marks, so its centre is a mean and needn't be a level. Weight in a distant band can pull a mark far out, and the centre too.", "The shares of the highest filled and the lowest empty state are means over any states that are degenerate with them. Those within 0.3 eV can differ, since a flatter band nearby can outweigh that state.", "The rest of the states lies in shells that aren't named, such as most elements' outer s, or in no orbital, as between the atoms.", "These states are calculated without spin–orbit coupling, which would split Sb 5p.", "The remaining notes are on the crystal's structure and ground state.", "The gap in r²SCAN+rVV10 is typically 20 to 30% too narrow, by our tests.", "With spin–orbit coupling a gap in r²SCAN+rVV10 is usually too narrow, so it needn't be nearer the real one than the gap without."], "values": {"filled_shells": {"Al 3p": {"electrons_per_atom": 1.9, "centre_eV": null, "lower_mark_eV": null, "upper_mark_eV": -1.1}, "Sb 5s": {"electrons_per_atom": 1.4, "centre_eV": -9.44, "lower_mark_eV": -10.4, "upper_mark_eV": -6.2}, "Sb 5p": {"electrons_per_atom": 3.6, "centre_eV": -2.56, "lower_mark_eV": -5.2, "upper_mark_eV": -0.9}}, "shares_within_0.3_eV_of_the_valence_band_top_percent": {"Sb 5p": 81, "Al 3p": 17, "the rest": 2}, "shares_within_0.3_eV_of_the_conduction_band_bottom_percent": {"Al 3p": 51, "Sb 5s": 15, "Sb 5p": 11, "the rest": 23}, "shares_of_the_highest_filled_state_percent": {"Sb 5p": 85, "Al 3p": 12, "the rest": 3}, "shares_of_the_lowest_empty_state_percent": {"Al 3p": 54, "Sb 5s": 17, "Sb 5p": 8, "the rest": 21}}, "structure": {"cell": {"a": 6.159}, "sites": [["Al", "4a", 0, 0, 0], ["Sb", "4c", 0.25, 0.25, 0.25]], "relaxed_in": "r²SCAN+rVV10", "starting_structure": "a measured one from the Crystallography Open Database"}, "ground_state": {"method": "r²SCAN+rVV10", "program": "our DFT code", "energy_above_hull_meV_per_atom": 0, "magnetic_order": "none"}, "notes_on_the_results": {"notes": ["Part of Al 3p lies far down, among the s bands, which pull its lower mark down to −9.6 eV, and can pull its centre too, which comes out at −3.64 eV, so neither is given as a value."]}, "run_times": {"this_property": ["Our DFT code, r²SCAN+rVV10 single point with density of states (2 atoms, 7×7×7 k-mesh, 16×16×16 k-mesh for the density of states): 5 s on 4 vCPUs (AMD EPYC)."]}}